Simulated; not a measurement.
{"formula": "Li3TlPa4S12", "space_group": "Im-3", "property": "Bader charges", "method": {"name": "r²SCAN, with Bader's analysis of the density", "program": "our DFT code", "known_error": "In our tests on over 100 crystals, our DFT code's and VASP's mean charges of an element differed by 0.01 e in the median, and by about 0.3 e at most, in perchlorates, where our DFT code's match a calculation with all the electrons."}, "notes": ["A Bader charge is not an oxidation state: in a salt it's usually smaller, and in an alloy it also counts how the atoms share the space.", "Our own script averages the atoms' charges, and gives any maximum of the density on a bond between two like atoms of a non-metal or metalloid to those atoms.", "The values leave out spin–orbit coupling.", "The remaining notes are on the crystal's structure and ground state.", "Few compounds of Pa have been made, so a missing competing phase is likelier than usual.", "The gap in r²SCAN is typically 20 to 30% too narrow, by our tests.", "With spin–orbit coupling a gap in r²SCAN is usually too narrow, so it needn't be nearer the real one than the gap without."], "structure": {"cell": {"a": 9.915}, "sites": [["Li", "6b", 0, 0.5, 0.5], ["Tl", "2a", 0, 0, 0], ["Pa", "8c", 0.25, 0.25, 0.25], ["S", "24g", 0, 0.1795, 0.3079]], "relaxed_in": "r²SCAN", "starting_structure": "a calculated one from the Alexandria database"}, "values": {"mean_charges_e": {"Li": 0.92, "Tl": 0.67, "Pa": 2.37, "S": -1.08}, "mean_basin_volumes_Å3": {"Li": 4.4, "Tl": 28.7, "Pa": 18.8, "S": 30.9}}, "ground_state": {"method": "r²SCAN", "program": "our DFT code", "energy_above_hull_meV_per_atom": 54, "magnetic_order": "none"}, "run_times": {"this_property": ["Our DFT code, r²SCAN single point with Bader charges (20 atoms, 5×5×5 k-mesh): 46 s on 4 vCPUs (Intel Xeon)."]}}